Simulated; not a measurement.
{"material": "amorphous Hf₀.₅La₀.₅O₁.₂₇N₀.₃₂ on In₂AsP", "family": "amorphous insulators on silicon, germanium and other cubic channels", "design": {"channel": "In2AsP", "host": "La", "guest": "Hf", "share": 0.5, "nitrogen": 0.2}, "what": "one periodic stack of amorphous Hf₀.₅La₀.₅O₁.₂₇N₀.₃₂ and In₂AsP(001), with two interfaces", "formula": "Hf27In48La27As20N19O78P20", "method": "A stack is periodic, with two abrupt interfaces on In₂AsP(001), and has no native oxide, interlayer, hydrogen or fixed charge. Both of the channel's faces end in In. The insulator has just enough extra anions to take the electrons of the faces' cut bonds. The channel is an unstrained, ordered cell of eight atoms, and not a random alloy. The insulator was melted and quenched between the faces by the learned potential PET-MAD, with every mass set to 25 u, under restraints that keep the channel whole, its back bonds free of anions, the anions apart and the film unpolarised. Then r²SCAN relaxed it for up to about eight steps at one k-point, with the channel's inner planes held, and lined up the two sides by the potentials at their atoms. The insulator's edges are medians over 6 cells of the glass alone, which PET-MAD quenched and r²SCAN relaxed. They are from PBE0 with 1/ε∞ of exact exchange, in one snapshot of PET-MAD's zero-point and 300 K vibrations. The channel's edges are HSE06's at r²SCAN's lattice, with the valence edge raised as spin–orbit coupling raises r²SCAN's. The code is our DFT code, but for the channel's lattice and spin–orbit shift and the glass's ε∞, which are VASP's.", "check_against_measurements": {"summary": "This method failed its check, against internal photoemission from one group on 12 channels and photoemission from seven groups on silicon. Between channels, a change in the insulator's conduction edge over the channel's valence edge was 0.68 eV off (root mean square), where 0.5 was allowed and predicting no change gives 0.70. A change of insulator was 0.69 eV off for electrons, against 0.64, and 0.87 for holes, against 0.92. Without silica, both were about twice as far off as predicting no change. Against internal photoemission, the conduction edges of insulators other than silica lay 0.5 eV too low on silicon, on average, and 0.5 eV too high on germanium. Barriers for holes were 0.7 eV too high on average, and Al₂O₃'s and HfO₂'s on silicon 0.9 to 2.3 eV too high. Nine of the alloy channels weren't compared, SiGe among them. The channel's gap, which the barrier for electrons subtracts, is unchecked, as are the density, the permittivity and the bonds.", "properties": {}}, "caveats": ["The potential feels no long-range field, and it sets where the ions near the interface end up, and so the interface's dipole. Melting eight pairs again in r²SCAN moved their mean barriers by up to 0.7 eV, and the standard errors leave that out.", "A stack has a gap if r²SCAN gives it over 0.3 eV at its one k-point. The others are averaged in, and the mean is unsound if they are the majority.", "By our own rule, a cell is partly crystallised if its cations' strongest Bragg peak is over half a perfect crystal's. Glassy ones have 0.15 to 0.4 of it, and some lie between.", "The hybrid's gaps of these glasses can miss those of real films by about 2 eV either way. Silica's is 9.9 eV against a measured 8.9 (Afanas'ev and Stesmans, 2000)."], "this_stack": {"electron_barrier_ev": 2.34, "hole_barrier_ev": 1.339, "r2scan_gap_at_one_k_point_ev": 1.367}, "mean_of_all_stacks": {"electron_barrier_ev": 2.734, "hole_barrier_ev": 0.947, "percent_with_a_gap": 100.0}, "partly_crystallised": false, "strongest_bragg_peak_of_the_cations": 0.306, "mean_atom_of_the_channel_faces": {"bonds_to_insulator_anions": 2.125, "bonds_to_insulator_cations": 0.062, "bonds_along_the_face": 0.0, "share_with_under_four_bonds": 0.188}, "largest_force_left_ev_angstrom": 0.074, "quench_ps": 14.1, "structure_from_learned_potential": {"lattice_angstrom": [[12.012, 0.0, 0.0], [0.0, 12.012, 0.0], [0.0, 0.0, 33.738]], "sites_fractional": [["In", 0.0145, 0.0148, 0.4478], ["In", 0.2228, 0.2291, 0.4286], ["In", 0.9976, 0.5123, 0.4538], ["In", 0.2758, 0.7693, 0.4389], ["In", 0.5016, 0.9743, 0.4598], ["In", 0.8059, 0.2851, 0.4513], ["In", 0.5327, 0.5149, 0.4325], ["In", 0.7825, 0.7944, 0.4526], ["P", 0.1203, 0.3909, 0.3997], ["As", 0.393, 0.1158, 0.4054], ["P", 0.1309, 0.8807, 0.4017], ["As", 0.3838, 0.6253, 0.3944], ["P", 0.6479, 0.3667, 0.4024], ["As", 0.8811, 0.1327, 0.4007], ["P", 0.6332, 0.8824, 0.4049], ["As", 0.8752, 0.636, 0.405], ["In", 0.0059, 0.2545, 0.3552], ["In", 0.2522, 0.0037, 0.3561], ["In", 0.007, 0.7521, 0.3572], ["In", 0.2465, 0.5, 0.3539], ["In", 0.5102, 0.2506, 0.3574], ["In", 0.7492, 0.0053, 0.3574], ["In", 0.5179, 0.7607, 0.3559], ["In", 0.7534, 0.5079, 0.3564], ["P", 0.125, 0.125, 0.3115], ["As", 0.375, 0.375, 0.3115], ["P", 0.125, 0.625, 0.3115], ["As", 0.375, 0.875, 0.3115], ["P", 0.625, 0.125, 0.3115], ["As", 0.875, 0.375, 0.3115], ["P", 0.625, 0.625, 0.3115], ["As", 0.875, 0.875, 0.3115], ["In", 0.004, 0.0, 0.267], ["In", 0.246, 0.25, 0.267], ["In", 0.004, 0.5, 0.267], ["In", 0.246, 0.75, 0.267], ["In", 0.504, 0.0, 0.267], ["In", 0.746, 0.25, 0.267], ["In", 0.504, 0.5, 0.267], ["In", 0.746, 0.75, 0.267], ["P", 0.125, 0.375, 0.2225], ["As", 0.375, 0.125, 0.2225], ["P", 0.125, 0.875, 0.2225], ["As", 0.375, 0.625, 0.2225], ["P", 0.625, 0.375, 0.2225], ["As", 0.875, 0.125, 0.2225], ["P", 0.625, 0.875, 0.2225], ["As", 0.875, 0.625, 0.2225], ["In", 0.004, 0.25, 0.178], ["In", 0.246, 0.0, 0.178], ["In", 0.004, 0.75, 0.178], ["In", 0.246, 0.5, 0.178], ["In", 0.504, 0.25, 0.178], ["In", 0.746, 0.0, 0.178], ["In", 0.504, 0.75, 0.178], ["In", 0.746, 0.5, 0.178], ["P", 0.125, 0.125, 0.1335], ["As", 0.375, 0.375, 0.1335], ["P", 0.125, 0.625, 0.1335], ["As", 0.375, 0.875, 0.1335], ["P", 0.625, 0.125, 0.1335], ["As", 0.875, 0.375, 0.1335], ["P", 0.625, 0.625, 0.1335], ["As", 0.875, 0.875, 0.1335], ["In", 0.0049, 0.0027, 0.0887], ["In", 0.2508, 0.2435, 0.089], ["In", 0.0059, 0.5028, 0.0895], ["In", 0.2424, 0.752, 0.0861], ["In", 0.504, 0.9941, 0.0879], ["In", 0.7542, 0.2441, 0.0908], ["In", 0.5065, 0.499, 0.0897], ["In", 0.7445, 0.7503, 0.0895], ["P", 0.136, 0.3839, 0.0453], ["As", 0.3675, 0.1083, 0.0429], ["P", 0.123, 0.8882, 0.0386], ["As", 0.3879, 0.6325, 0.0444], ["P", 0.6324, 0.3658, 0.0486], ["As", 0.8827, 0.1324, 0.0417], ["P", 0.6225, 0.8659, 0.0434], ["As", 0.8788, 0.633, 0.0413], ["In", 0.0427, 0.2379, 0.0016], ["In", 0.2433, 0.0087, 0.985], ["In", 0.9443, 0.8231, 0.0054], ["In", 0.3129, 0.4644, 0.0066], ["In", 0.5109, 0.2362, 0.0068], ["In", 0.7313, 0.0101, 0.004], ["In", 0.5214, 0.7349, 0.9909], ["In", 0.7328, 0.5006, 0.0037], ["N", 0.5957, 0.5729, 0.9723], ["O", 0.643, 0.5153, 0.7948], ["Hf", 0.3411, 0.9122, 0.7151], ["La", 0.0124, 0.4055, 0.5961], ["Hf", 0.5377, 0.9985, 0.6476], ["O", 0.7401, 0.1917, 0.4973], ["O", 0.043, 0.6698, 0.4847], ["Hf", 0.1785, 0.1847, 0.7118], ["O", 0.2352, 0.5779, 0.8383], ["Hf", 0.9904, 0.8116, 0.5128], ["La", 0.8019, 0.3454, 0.9092], ["O", 0.2784, 0.2367, 0.6636], ["O", 0.71, 0.7303, 0.6517], ["O", 0.9353, 0.8432, 0.5688], ["Hf", 0.2837, 0.2872, 0.9373], ["O", 0.8983, 0.7809, 0.9034], ["O", 0.8065, 0.3204, 0.7317], ["O", 0.3758, 0.8482, 0.9838], ["O", 0.2387, 0.801, 0.6817], ["Hf", 0.5422, 0.4508, 0.9339], ["O", 0.014, 0.9147, 0.7361], ["Hf", 0.3023, 0.0372, 0.8757], ["Hf", 0.2977, 0.5248, 0.6132], ["La", 0.997, 0.039, 0.5921], ["N", 0.4455, 0.0581, 0.7199], ["O", 0.4465, 0.9494, 0.8902], ["Hf", 0.7481, 0.5503, 0.8365], ["O", 0.4016, 0.663, 0.6281], ["La", 0.739, 0.8, 0.5823], ["N", 0.6131, 0.9661, 0.5107], ["N", 0.3912, 0.7561, 0.7411], ["N", 0.3959, 0.1223, 0.8298], ["N", 0.9916, 0.7296, 0.6767], ["La", 0.73, 0.6678, 0.9255], ["O", 0.8433, 0.1195, 0.91], ["O", 0.4238, 0.8476, 0.5587], ["O", 0.1328, 0.4481, 0.5008], ["La", 0.7436, 0.536, 0.5246], ["O", 0.6962, 0.9476, 0.8783], ["N", 0.8378, 0.9104, 0.9682], ["O", 0.2284, 0.2364, 0.53], ["Hf", 0.3892, 0.6677, 0.6889], ["O", 0.1015, 0.8704, 0.6203], ["Hf", 0.0298, 0.7157, 0.5997], ["O", 0.1635, 0.1289, 0.8562], ["O", 0.0362, 0.5697, 0.565], ["N", 0.5404, 0.7715, 0.9254], ["Hf", 0.1058, 0.5993, 0.6843], ["O", 0.1304, 0.7558, 0.5515], ["O", 0.9834, 0.3154, 0.9461], ["Hf", 0.5744, 0.1562, 0.7148], ["O", 0.31, 0.5793, 0.5574], ["O", 0.1995, 0.0161, 0.6979], ["La", 0.8575, 0.0268, 0.7151], ["N", 0.2867, 0.5245, 0.6899], ["O", 0.7567, 0.4736, 0.6674], ["La", 0.2458, 0.4895, 0.7629], ["La", 0.031, 0.5373, 0.8341], ["Hf", 0.0822, 0.8871, 0.68], ["O", 0.6176, 0.2983, 0.9275], ["O", 0.2717, 0.3103, 0.7355], ["N", 0.9856, 0.4894, 0.669], ["O", 0.4189, 0.8264, 0.4662], ["O", 0.9, 0.0899, 0.7847], ["La", 0.0909, 0.9907, 0.8024], ["La", 0.6897, 0.2278, 0.5897], ["O", 0.5871, 0.568, 0.486], ["O", 0.0996, 0.9423, 0.504], ["Hf", 0.8452, 0.6279, 0.666], ["O", 0.4006, 0.0198, 0.6137], ["N", 0.83, 0.4996, 0.9505], ["Hf", 0.244, 0.5373, 0.8981], ["O", 0.8792, 0.6289, 0.8116], ["La", 0.5656, 0.1164, 0.9119], ["La", 0.6384, 0.7891, 0.7138], ["La", 0.4515, 0.6952, 0.5189], ["N", 0.4248, 0.4121, 0.628], ["Hf", 0.8438, 0.9428, 0.9078], ["Hf", 0.0697, 0.2928, 0.5067], ["La", 0.5905, 0.5383, 0.6216], ["O", 0.7822, 0.6464, 0.723], ["O", 0.8684, 0.2715, 0.632], ["N", 0.2282, 0.9491, 0.9254], ["Hf", 0.8886, 0.3537, 0.6805], ["O", 0.8702, 0.6523, 0.6064], ["O", 0.4659, 0.858, 0.673], ["La", 0.9395, 0.7385, 0.7591], ["O", 0.2627, 0.6999, 0.9145], ["Hf", 0.5632, 0.8239, 0.8679], ["La", 0.4831, 0.5444, 0.8387], ["La", 0.0159, 0.5008, 0.9637], ["La", 0.6569, 0.4676, 0.7296], ["O", 0.5561, 0.9194, 0.8116], ["Hf", 0.1663, 0.6013, 0.5238], ["O", 0.4112, 0.4981, 0.9013], ["O", 0.6144, 0.9507, 0.5997], ["N", 0.4152, 0.3525, 0.9719], ["O", 0.6189, 0.114, 0.7718], ["O", 0.4373, 0.7335, 0.8451], ["La", 0.3256, 0.2276, 0.5928], ["O", 0.1882, 0.0532, 0.5746], ["N", 0.8815, 0.9273, 0.48], ["O", 0.3757, 0.1648, 0.9141], ["N", 0.1728, 0.176, 0.9651], ["O", 0.1972, 0.3923, 0.6024], ["O", 0.9856, 0.9715, 0.8749], ["O", 0.9671, 0.0034, 0.6612], ["N", 0.6538, 0.4985, 0.8861], ["La", 0.2954, 0.8442, 0.6073], ["O", 0.308, 0.9515, 0.773], ["O", 0.0722, 0.5689, 0.901], ["O", 0.5937, 0.1601, 0.654], ["Hf", 0.3726, 0.3636, 0.6834], ["O", 0.5183, 0.3195, 0.7126], ["O", 0.3863, 0.4237, 0.8017], ["La", 0.0893, 0.8028, 0.8867], ["N", 0.1117, 0.1554, 0.4702], ["O", 0.0724, 0.7855, 0.8138], ["O", 0.6032, 0.1042, 0.9769], ["N", 0.9133, 0.3852, 0.4858], ["O", 0.8112, 0.0565, 0.5653], ["O", 0.0081, 0.2414, 0.5571], ["O", 0.7842, 0.8785, 0.7561], ["O", 0.1635, 0.6347, 0.6277], ["O", 0.0996, 0.6111, 0.7449], ["La", 0.0409, 0.1414, 0.9088], ["O", 0.2155, 0.4594, 0.9534], ["La", 0.9601, 0.271, 0.7766], ["Hf", 0.7665, 0.037, 0.5098], ["O", 0.2787, 0.6603, 0.4856], ["Hf", 0.4585, 0.0337, 0.7865], ["O", 0.8656, 0.4217, 0.8455], ["O", 0.1, 0.3895, 0.7969], ["O", 0.1347, 0.1589, 0.7697], ["O", 0.6676, 0.9896, 0.6942], ["O", 0.3748, 0.0387, 0.5111], ["Hf", 0.4951, 0.0036, 0.554], ["Hf", 0.2139, 0.0706, 0.5172], ["O", 0.8162, 0.7221, 0.5109], ["O", 0.5405, 0.5979, 0.6949], ["O", 0.2294, 0.3559, 0.8855], ["O", 0.2329, 0.907, 0.8467], ["Hf", 0.3643, 0.8288, 0.9275], ["O", 0.6919, 0.4166, 0.5766], ["O", 0.6261, 0.6503, 0.5658], ["La", 0.7381, 0.9921, 0.8079], ["La", 0.2694, 0.2685, 0.8194], ["La", 0.2898, 0.7673, 0.8037], ["O", 0.6817, 0.7073, 0.854], ["O", 0.5173, 0.1679, 0.5686], ["O", 0.0208, 0.2482, 0.7061]]}, "structure_after_r2scan": {"lattice_angstrom": [[12.012, 0.0, 0.0], [0.0, 12.012, 0.0], [0.0, 0.0, 33.738]], "sites_fractional": [["In", 0.9958, 0.0065, 0.4477], ["In", 0.2115, 0.2237, 0.4319], ["In", 0.9826, 0.5045, 0.454], ["In", 0.2616, 0.7609, 0.4394], ["In", 0.485, 0.9639, 0.4605], ["In", 0.7919, 0.2782, 0.4491], ["In", 0.5229, 0.5104, 0.4317], ["In", 0.7654, 0.7858, 0.4517], ["P", 0.1146, 0.3872, 0.4006], ["As", 0.3838, 0.1136, 0.4074], ["P", 0.1221, 0.8787, 0.4022], ["As", 0.3748, 0.6224, 0.3942], ["P", 0.6398, 0.3651, 0.4006], ["As", 0.8746, 0.1297, 0.3989], ["P", 0.6221, 0.8801, 0.4045], ["As", 0.8675, 0.6327, 0.4044], ["In", 0.0036, 0.2516, 0.3555], ["In", 0.2478, 0.0003, 0.3572], ["In", 0.0026, 0.748, 0.3576], ["In", 0.2413, 0.4947, 0.3542], ["In", 0.5032, 0.2454, 0.3577], ["In", 0.7436, 0.0005, 0.3576], ["In", 0.5121, 0.7557, 0.3563], ["In", 0.75, 0.5052, 0.3562], ["P", 0.125, 0.125, 0.3115], ["As", 0.375, 0.375, 0.3115], ["P", 0.125, 0.625, 0.3115], ["As", 0.375, 0.875, 0.3115], ["P", 0.625, 0.125, 0.3115], ["As", 0.875, 0.375, 0.3115], ["P", 0.625, 0.625, 0.3115], ["As", 0.875, 0.875, 0.3115], ["In", 0.004, 0.0, 0.267], ["In", 0.246, 0.25, 0.267], ["In", 0.004, 0.5, 0.267], ["In", 0.246, 0.75, 0.267], ["In", 0.504, 0.0, 0.267], ["In", 0.746, 0.25, 0.267], ["In", 0.504, 0.5, 0.267], ["In", 0.746, 0.75, 0.267], ["P", 0.125, 0.375, 0.2225], ["As", 0.375, 0.125, 0.2225], ["P", 0.125, 0.875, 0.2225], ["As", 0.375, 0.625, 0.2225], ["P", 0.625, 0.375, 0.2225], ["As", 0.875, 0.125, 0.2225], ["P", 0.625, 0.875, 0.2225], ["As", 0.875, 0.625, 0.2225], ["In", 0.004, 0.25, 0.178], ["In", 0.246, 0.0, 0.178], ["In", 0.004, 0.75, 0.178], ["In", 0.246, 0.5, 0.178], ["In", 0.504, 0.25, 0.178], ["In", 0.746, 0.0, 0.178], ["In", 0.504, 0.75, 0.178], ["In", 0.746, 0.5, 0.178], ["P", 0.125, 0.125, 0.1335], ["As", 0.375, 0.375, 0.1335], ["P", 0.125, 0.625, 0.1335], ["As", 0.375, 0.875, 0.1335], ["P", 0.625, 0.125, 0.1335], ["As", 0.875, 0.375, 0.1335], ["P", 0.625, 0.625, 0.1335], ["As", 0.875, 0.875, 0.1335], ["In", 0.0026, 0.0038, 0.0888], ["In", 0.25, 0.2435, 0.0886], ["In", 0.0009, 0.5078, 0.0892], ["In", 0.2404, 0.7531, 0.0859], ["In", 0.5017, 0.9962, 0.0868], ["In", 0.7492, 0.2483, 0.0913], ["In", 0.5024, 0.5022, 0.0889], ["In", 0.7423, 0.7523, 0.0888], ["P", 0.129, 0.3829, 0.047], ["As", 0.364, 0.1092, 0.0419], ["P", 0.1187, 0.8872, 0.0392], ["As", 0.3807, 0.6324, 0.0432], ["P", 0.626, 0.3662, 0.0482], ["As", 0.8775, 0.135, 0.0437], ["P", 0.6198, 0.8655, 0.0418], ["As", 0.8739, 0.6355, 0.0395], ["In", 0.0342, 0.2393, 0.003], ["In", 0.2323, 0.0075, 0.9856], ["In", 0.9397, 0.8292, 0.0037], ["In", 0.2984, 0.4627, 0.0069], ["In", 0.5056, 0.239, 0.0047], ["In", 0.7308, 0.0141, 0.0045], ["In", 0.5114, 0.7347, 0.9894], ["In", 0.7235, 0.5016, 0.0027], ["N", 0.5829, 0.5688, 0.9724], ["O", 0.6183, 0.5017, 0.7947], ["Hf", 0.3121, 0.9039, 0.7155], ["La", 0.983, 0.4007, 0.5953], ["Hf", 0.5073, 0.9883, 0.648], ["O", 0.7181, 0.1741, 0.4898], ["O", 0.0236, 0.6647, 0.484], ["Hf", 0.1483, 0.1785, 0.7125], ["O", 0.2197, 0.5715, 0.8387], ["Hf", 0.9658, 0.8023, 0.5132], ["La", 0.7821, 0.3352, 0.9084], ["O", 0.2483, 0.2263, 0.6636], ["O", 0.6865, 0.73, 0.6528], ["O", 0.9063, 0.8353, 0.569], ["Hf", 0.2698, 0.2844, 0.9378], ["O", 0.8734, 0.7782, 0.9061], ["O", 0.7791, 0.316, 0.7323], ["O", 0.3629, 0.8528, 0.9847], ["O", 0.2131, 0.795, 0.6801], ["Hf", 0.5262, 0.4477, 0.9341], ["O", 0.9906, 0.9057, 0.7369], ["Hf", 0.2807, 0.0354, 0.876], ["Hf", 0.2697, 0.5147, 0.6141], ["La", 0.973, 0.0314, 0.592], ["N", 0.4188, 0.0483, 0.7188], ["O", 0.4229, 0.9435, 0.8901], ["Hf", 0.7265, 0.5364, 0.8349], ["O", 0.3746, 0.6543, 0.6278], ["La", 0.7104, 0.7927, 0.5835], ["N", 0.5924, 0.9549, 0.5118], ["N", 0.356, 0.744, 0.7417], ["N", 0.3656, 0.1167, 0.829], ["N", 0.9641, 0.7218, 0.6759], ["La", 0.7108, 0.6595, 0.922], ["O", 0.8139, 0.119, 0.9056], ["O", 0.4032, 0.8329, 0.5583], ["O", 0.112, 0.4422, 0.5017], ["La", 0.7285, 0.5282, 0.5263], ["O", 0.6723, 0.941, 0.8781], ["N", 0.8518, 0.9371, 0.967], ["O", 0.2107, 0.229, 0.5281], ["Hf", 0.3646, 0.6609, 0.6887], ["O", 0.0736, 0.863, 0.6201], ["Hf", 0.9986, 0.7084, 0.6003], ["O", 0.1386, 0.1293, 0.8601], ["O", 0.0022, 0.5663, 0.5629], ["N", 0.5218, 0.7691, 0.9254], ["Hf", 0.078, 0.5913, 0.684], ["O", 0.1053, 0.7492, 0.5526], ["O", 0.9652, 0.305, 0.9472], ["Hf", 0.5479, 0.1463, 0.7139], ["O", 0.2848, 0.5751, 0.5586], ["O", 0.1717, 0.0094, 0.6993], ["La", 0.8357, 0.0236, 0.7156], ["N", 0.2593, 0.5164, 0.6877], ["O", 0.7288, 0.4658, 0.6675], ["La", 0.2239, 0.4867, 0.7615], ["La", 0.0126, 0.541, 0.8332], ["Hf", 0.0572, 0.8801, 0.6798], ["O", 0.5988, 0.2922, 0.9309], ["O", 0.2425, 0.3055, 0.7346], ["N", 0.958, 0.4813, 0.6689], ["O", 0.4075, 0.8133, 0.4659], ["O", 0.8743, 0.088, 0.7849], ["La", 0.065, 0.9892, 0.8036], ["La", 0.6636, 0.2141, 0.5914], ["O", 0.5739, 0.5592, 0.4859], ["O", 0.0733, 0.9367, 0.5055], ["Hf", 0.8165, 0.6205, 0.6665], ["O", 0.3737, 0.0048, 0.6128], ["N", 0.8148, 0.4951, 0.9484], ["Hf", 0.2274, 0.5347, 0.8986], ["O", 0.8526, 0.6241, 0.8121], ["La", 0.5509, 0.1041, 0.9138], ["La", 0.616, 0.7851, 0.7148], ["La", 0.4324, 0.6806, 0.5191], ["N", 0.3965, 0.3997, 0.6272], ["Hf", 0.8236, 0.9408, 0.9061], ["Hf", 0.0515, 0.2857, 0.5068], ["La", 0.563, 0.5253, 0.621], ["O", 0.7561, 0.6408, 0.7234], ["O", 0.8407, 0.2628, 0.6321], ["N", 0.2044, 0.9462, 0.9262], ["Hf", 0.8611, 0.3455, 0.6807], ["O", 0.8399, 0.6421, 0.6065], ["O", 0.4416, 0.847, 0.6748], ["La", 0.913, 0.732, 0.7591], ["O", 0.2441, 0.6979, 0.916], ["Hf", 0.5393, 0.8167, 0.8666], ["La", 0.4592, 0.5385, 0.838], ["La", 0.9983, 0.4943, 0.9622], ["La", 0.6269, 0.4563, 0.7291], ["O", 0.5292, 0.9152, 0.8116], ["Hf", 0.1434, 0.5962, 0.5246], ["O", 0.3955, 0.5005, 0.9025], ["O", 0.5897, 0.9448, 0.6006], ["N", 0.4001, 0.3516, 0.9725], ["O", 0.5875, 0.1109, 0.7718], ["O", 0.4126, 0.7279, 0.8452], ["La", 0.3016, 0.2182, 0.5927], ["O", 0.1632, 0.051, 0.5744], ["N", 0.8613, 0.9195, 0.4786], ["O", 0.3599, 0.1597, 0.915], ["N", 0.162, 0.1746, 0.9668], ["O", 0.1681, 0.3856, 0.601], ["O", 0.9608, 0.9656, 0.8728], ["O", 0.9437, 0.9987, 0.6615], ["N", 0.6365, 0.4878, 0.8859], ["La", 0.2668, 0.8261, 0.605], ["O", 0.2819, 0.9441, 0.7728], ["O", 0.0557, 0.569, 0.9005], ["O", 0.5601, 0.1514, 0.6524], ["Hf", 0.344, 0.3519, 0.6832], ["O", 0.4906, 0.3106, 0.7112], ["O", 0.3644, 0.4175, 0.8001], ["La", 0.0698, 0.7987, 0.8886], ["N", 0.0918, 0.1481, 0.4699], ["O", 0.0514, 0.7648, 0.8174], ["O", 0.5963, 0.099, 0.9779], ["N", 0.8945, 0.3779, 0.4853], ["O", 0.7878, 0.0551, 0.5637], ["O", 0.9873, 0.234, 0.5564], ["O", 0.7584, 0.8751, 0.7571], ["O", 0.1328, 0.6244, 0.6266], ["O", 0.0717, 0.6041, 0.7446], ["La", 0.0213, 0.1261, 0.9137], ["O", 0.2001, 0.4576, 0.9539], ["La", 0.9306, 0.2725, 0.7787], ["Hf", 0.7449, 0.0264, 0.5084], ["O", 0.2564, 0.6519, 0.4859], ["Hf", 0.4307, 0.0282, 0.7861], ["O", 0.8437, 0.4096, 0.8423], ["O", 0.0759, 0.3886, 0.7971], ["O", 0.1079, 0.1553, 0.771], ["O", 0.6429, 0.9906, 0.695], ["O", 0.3494, 0.0238, 0.5112], ["Hf", 0.4702, 0.9914, 0.5542], ["Hf", 0.1904, 0.0615, 0.5172], ["O", 0.7971, 0.7154, 0.5099], ["O", 0.5141, 0.59, 0.695], ["O", 0.2173, 0.3552, 0.8861], ["O", 0.2046, 0.9077, 0.847], ["Hf", 0.3449, 0.8272, 0.9289], ["O", 0.6693, 0.4058, 0.5768], ["O", 0.6024, 0.6397, 0.5661], ["La", 0.7103, 0.9937, 0.8078], ["La", 0.2422, 0.2672, 0.82], ["La", 0.2615, 0.761, 0.8048], ["O", 0.6521, 0.6957, 0.8526], ["O", 0.4898, 0.1563, 0.5677], ["O", 0.991, 0.2404, 0.7066]]}, "definitions": "The barrier for holes is the channel's valence edge less the insulator's, and that for electrons is the insulator's conduction edge less the channel's. By our own rule, the glass's valence edge passes over one filled level for every 20 anions, which in oxides usually puts it 0.2 to 0.7 eV under the highest, and with nitrogen can put it further. Its conduction edge passes over up to as many empty levels that are spread over fewer than ten atoms.", "run_times": ["r²SCAN and HSE06 on the channel's crystal in our DFT code (8 atoms): 118 s on 16 vCPUs (AMD EPYC).", "melt, quench and vibrations of the glass with PET-MAD, 6 runs (98 atoms): 749 to 2,158 s each on 4 vCPUs (AMD EPYC, Intel Xeon).", "r²SCAN relaxation of the glass in our DFT code, 6 runs (98 atoms): 384 to 1,051 s each on 16 vCPUs (AMD EPYC, Intel Xeon).", "levels of the glass in our DFT code, once with HSE06 and twice with dielectric-dependent PBE0, 6 runs (98 atoms): 467 to 2,624 s each on 16 vCPUs (AMD EPYC, Intel Xeon).", "melt and quench of the insulator on the channel with PET-MAD, 10 runs (239 atoms): 798 to 1,563 s each on 16 vCPUs (AMD EPYC, Intel Xeon).", "r²SCAN relaxation of the stack in our DFT code, 10 runs (239 atoms): 393 to 799 s each on 16 vCPUs (AMD EPYC, Intel Xeon)."]}